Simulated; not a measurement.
{"formula": "AuGaS2", "space_group": "Cc", "property": "self-trapping of a carrier as a small polaron", "of": {"carrier": "hole"}, "method": {"name": "r²SCAN supercell at one k-point, searched from several distortions in PBEsol, with the carrier's self-interaction avoided by taking its energy from an orbital of the distorted, neutral cell and its forces from a run with a twentieth of it", "program": "VASP 6.6.1, with our DFT code for the permittivities", "known_error": "In 34 cases in oxides and halides, of which only three were free holes, it agreed with measurement on whether a carrier traps itself."}, "notes": ["A starting distortion around a single atom was calculated for Au and S, and for no other element.", "The values leave out spin–orbit coupling.", "The remaining notes are on the crystal's structure and ground state.", "The gap in r²SCAN is typically 20 to 30% too narrow, by our tests.", "With spin–orbit coupling a gap in r²SCAN is usually too narrow, so it needn't be nearer the real one than the gap without."], "caution": "The crystal's structure or ground state is in some doubt; see the notes after the results.", "values": {"trapping_energy_eV": 0.0}, "structure": {"cell": {"a": 8.648, "b": 8.611, "c": 6.265, "beta": 131.18}, "sites": [["Au", "4a", 0, 0.0125, 0], ["Ga", "4a", 0.0865, 0.3797, 0.4597], ["S", "4a", 0.1691, 0.38, 0.1793], ["S", "4a", 0.2568, 0.1706, 0.7707]], "relaxed_in": "r²SCAN", "starting_structure": "a calculated one from the Alexandria database"}, "ground_state": {"method": "r²SCAN", "program": "our DFT code", "energy_above_hull_meV_per_atom": 34, "magnetic_order": "none"}, "notes_on_the_results": {"notes": ["The supercell has 48 atoms, and its images lie 10.6 Å apart. In that cell, at one mean-value k-point, away from Γ, VASP relaxed six starting distortions with PBEsol, in which none bound the hole, and then the likeliest of them with r²SCAN. In r²SCAN, at that k-point, the undistorted cell's highest filled orbital is 70% on Au and 26% on S, counting only what lies within spheres about the atoms.", "No self-trapped hole was found. From the likeliest starting structure it spread too far to count as localised in both functionals, even when the forces that it exerts on the atoms were artificially increased. So the trapping energy is given as 0. A large polaron, wider than the cell, isn't ruled out.", "The remaining notes are on the crystal's structure and ground state.", "Learned potentials relaxed some other structures of this formula and put them higher, and DFT didn't calculate them, so one may still be lower."]}, "run_times": {"this_property": ["Our DFT code, r²SCAN single point (8 atoms, 60 k-points): 22 s on 4 vCPUs (Intel Xeon).", "Our DFT code, r²SCAN DFPT Γ-point phonons, permittivity and Born charges with their ground state (8 atoms, 100 k-points, further k-points of its own for the field's response): 90 s on 16 vCPUs (Intel Xeon).", "pydefect, finite-size charge corrections: 2 s on 4 vCPUs (AMD EPYC)."]}}